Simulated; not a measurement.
{"property": "energy of a planar fault", "host": "Ge", "host_structure": "diamond-cubic", "fault": "intrinsic stacking fault on (1 1 1)", "condition": "+2% of biaxial strain", "series": ["The intrinsic stacking fault on (1 1 1) in diamond-cubic Ge, by biaxial strain"], "definition": "The energy is the excess over the perfect crystal, for each unit of the fault's area. The strain lies in the fault's plane, and the crystal is free along the normal.", "method": "r²SCAN, with plane waves and PAW, in a periodic cell of 28 atoms with no vacuum, and one fault in its 46 Å. The stacking defines the structure, so none was searched for. The atoms and the cell relaxed along the normal, keeping the threefold symmetry. The plane waves faded out smoothly about a cutoff of 360 eV, with Gaussian smearing of 0.01 eV, and energies are taken to zero width. It was relaxed on 7×7×1 k-points, and its energy is on 11×11×1. The DFT code's search for lower electronic states ran on each final structure, and included magnetic ones. HSE06, PBEsol and LDA repeated it as single points on r²SCAN's structures, at 300, 300 and 300 eV. The structures were scaled by 1.000 for PBEsol and 0.991 for LDA, which brings the pure host to that functional's own volume. HSE06 took the coarser mesh, and its energies add r²SCAN's change from that to the finer one. TASK gave band edges alone. There is no spin–orbit coupling, and no vibration or temperature. Neighbours are listed out to 3.00 Å, or to 1.22 times the nearest one's distance if that is more.", "known_errors": "Against measured intrinsic, I2 and single Shockley faults in 20 semiconductors, the median error was 10% (6 mJ/m²) in r²SCAN, 11% in HSE06, 18% in PBEsol and 29% in LDA. r²SCAN missed by a factor of 1.7 to 4.6 in ZnO, where it was low, and in GaN, InN, BeO, ZnS and ZnSe, where it was high. Other stackings' energies weren't checked. Cells half as long again moved 14 faults' energies by 1.2 mJ/m² (0.5%) on average, and at most by 9 (2.5%). The effect of strain or of carriers hasn't been checked against measurements.", "doubts": ["Some of these results are doubtful; see the notes after them."], "fault_energy_mJ_per_m2": {"r2SCAN": 97.5, "HSE06": 87.3, "PBEsol": 84.1, "LDA": 87.5}, "agreement": "The methods agree on the sign. They span 13.4, or 15% of their mean size.", "band_edges": {"about": "These are one-electron levels of the repeated cell, with no exciton. Each shift is from the perfect crystal's edge, aligned by the atoms' potentials midway between faults, and a narrowing over the gap means that the bands overlap. r²SCAN looked for the edges at the crystal's valleys and along lines of the plane's zone, and the other functionals took its best k-points, which are in the cell's first two reciprocal vectors. A share is a level's within 4 Å of a fault's middle, where 21% of the atoms lie. A level that the fault binds weakly or repels depends on the faults' spacing. A shift away from the gap comes from the repetition, and a lone fault has none. Against 12 measured falls of an exciton's energy at stacking faults, HSE06's narrowing had a median error of 23% (0.03 eV). It was within 15% for six of seven faults in 4H-SiC and 78% too large for the (4,1) fault, and 31 to 52% too small in GaN, ZnO and GaAs. Other boundaries' levels weren't checked. Cells half as long again moved five narrowings by 0.02 eV (14%) on average, and more than doubled 3C-SiC's, which is polar.", "HSE06": {"perfect_gap_eV": 0.237, "narrowing_eV": 0.129, "last_filled_level": {"shift_eV": -0.006, "share_near_a_fault": 0.21, "k_in_the_plane": [0.0, 0.0]}, "first_empty_level": {"shift_eV": -0.135, "share_near_a_fault": 0.85, "k_in_the_plane": [0.0, 0.0]}}, "TASK": {"perfect_gap_eV": 0.283, "narrowing_eV": 0.125, "last_filled_level": {"shift_eV": -0.007, "share_near_a_fault": 0.21, "k_in_the_plane": [0.0, 0.0]}, "first_empty_level": {"shift_eV": -0.132, "share_near_a_fault": 0.85, "k_in_the_plane": [0.0, 0.0]}}, "agreement_on_the_narrowing": "The methods agree on the sign. They span 0.004, or 3% of their mean size."}, "at_the_fault_r2SCAN": {"energy_for_each_cell_of_the_plane_meV": 88.3, "area_of_that_cell_ang2": 14.52, "on_the_coarser_mesh_mJ_per_m2": 99.1, "expansion_along_the_normal_ang": 0.027, "layers_by_cubic_or_hexagonal_stacking": "cccccchhcccccc", "nearest_inequivalent_atoms": [{"element": "Ge", "height_ang": -3.67, "stacking": "cubic", "neighbours_ang": "1 Ge at 2.461, 3 Ge at 2.494", "bader_charge_e": 0.0}, {"element": "Ge", "height_ang": -2.88, "stacking": "hexagonal", "neighbours_ang": "1 Ge at 2.481, 3 Ge at 2.494", "bader_charge_e": 0.0}, {"element": "Ge", "height_ang": -0.4, "stacking": "hexagonal", "neighbours_ang": "1 Ge at 2.481, 3 Ge at 2.495", "bader_charge_e": 0.0}]}, "perfect_crystal_r2SCAN": {"space_group": "Fd-3m (227)", "unstrained_cell_to_which_the_indices_refer": {"a_ang": 5.677, "b_ang": 5.677, "c_ang": 5.677, "alpha": 90.0, "beta": 90.0, "gamma": 90.0}, "bulk_modulus_at_fixed_shape_and_sites_GPa": 72, "unstrained_gap_eV": 0.36, "stress_xx_yy_zz_GPa_tension_positive": [3.2, 3.2, 0.0], "atoms": [{"element": "Ge", "neighbours_ang": "1 Ge at 2.463, 3 Ge at 2.494", "bader_charge_e": 0.0}]}, "structure_r2SCAN": {"space_group": "P-3m1 (164)", "cell_ang": [[4.094, 0.0, 0.0], [2.047, 3.546, 0.0], [0.0, 0.0, 45.623]], "atoms_ang": ["Ge 0.000 0.000 -0.014", "Ge 0.000 0.000 2.450", "Ge 4.094 2.364 3.242", "Ge 4.094 2.364 5.706", "Ge 2.047 1.182 6.498", "Ge 2.047 1.182 8.962", "Ge 0.000 0.000 9.755", "Ge 0.000 0.000 12.218", "Ge 4.094 2.364 13.011", "Ge 4.094 2.364 15.474", "Ge 2.047 1.182 16.266", "Ge 2.047 1.182 18.726", "Ge 0.000 0.000 19.521", "Ge 0.000 0.000 22.002", "Ge 2.047 1.182 22.800", "Ge 2.047 1.182 25.281", "Ge 0.000 0.000 26.076", "Ge 0.000 0.000 28.536", "Ge 4.094 2.364 29.328", "Ge 4.094 2.364 31.791", "Ge 2.047 1.182 32.584", "Ge 2.047 1.182 35.048", "Ge 0.000 0.000 35.840", "Ge 0.000 0.000 38.304", "Ge 4.094 2.364 39.096", "Ge 4.094 2.364 41.560", "Ge 2.047 1.182 42.352", "Ge 2.047 1.182 44.816"]}, "notes_on_the_results": {"doubts": ["In HSE06 the DFT code warned of gap_may_close. That is a numerical caution on a cell with little or no gap, and not a finding."]}, "run_times": ["r²SCAN relaxation of the perfect crystal, in the DFT code (2 atoms): 8 s on 8 vCPUs (AMD EPYC).", "r²SCAN relaxation of a fault, with single points of it and of the perfect crystal, in the DFT code (28 atoms): 157 s on 16 vCPUs (AMD EPYC).", "HSE06 single points on r²SCAN's structures, in the DFT code (28 atoms): 27 s on one H200.", "PBEsol search for the perfect crystal's volume, in the DFT code (2 atoms): 3 s on 8 vCPUs (AMD EPYC).", "PBEsol single points on r²SCAN's structures, in the DFT code (28 atoms): 49 s on 16 vCPUs (AMD EPYC).", "LDA search for the perfect crystal's volume, in the DFT code (2 atoms): 4 s on 8 vCPUs (AMD EPYC).", "LDA single points on r²SCAN's structures, in the DFT code (28 atoms): 53 s on 16 vCPUs (AMD EPYC).", "TASK single points on r²SCAN's structures, in the DFT code (28 atoms): 138 s on 16 vCPUs (AMD EPYC)."]}